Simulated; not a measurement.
{"formula": "Y5PtAu4", "space_group": "P4/mmm", "property": "optical response and colour of a metal", "method": {"name": "r²SCAN", "program": "dft", "known_error": "In our tests on 21 metals, its reflectance near 633 nm missed the measured one by 4 percentage points in the median, but by 19 to 28 in copper, TiN and AuAl₂, and in an earlier test by 38 in VN."}, "notes": ["The spectrum is that of independent particles, without local fields or spin–orbit coupling. The free electrons' damping isn't calculated, but taken as 0.1 eV. The transitions between bands are smeared by 0.1 eV, and their lifetimes, which would smooth peaks and dips, are left out.", "A reflectance is a flat surface's at normal incidence, and the colour is that of its mirror reflection in daylight. They and ε are means over polarisations. The film is free-standing and has that mean ε, and the sunlight is AM1.5G. The sphere is far smaller than the wavelength, and a value for a range is a mean over photon energy. The dip is the lowest clear local minimum from 390 to 750 nm, and its place is only rough.", "r²SCAN puts the filled d bands of Au too high, so any transitions from them begin too low, in a true metal by some tenths of an eV.", "The lowest plasmon is taken as the first energy at which ε₁ rises through zero with an ε₂ under 2, or under 5 if that zero is sharp. The strongest peak of energy loss can lie far higher. Over 8 eV ε₁ often grazes zero, so the plasmon can be many eV wide, and another zero could have counted. Its energy hasn't been tested against measurement."], "structure": {"cell": {"a": 3.552, "c": 17.957}, "sites": [["Y", "1a", 0, 0, 0], ["Y", "2g", 0, 0, 0.2023], ["Y", "2g", 0, 0, 0.4055], ["Pt", "1d", 0.5, 0.5, 0.5], ["Au", "2h", 0.5, 0.5, 0.1007], ["Au", "2h", 0.5, 0.5, 0.3024]], "relaxed_in": "r²SCAN", "starting_structure": "a calculated one from the Alexandria database"}, "values": {"unscreened_plasma_energy_of_free_electrons_eV": 5.18, "least_unscreened_plasma_energy_over_polarisations_eV": 4.64, "polarisation_of_plasmon_and_onset": "across c", "lowest_plasmon_eV": 11.32, "interband_onset_eV": null, "reflectance_percent": {"450 nm": 30, "550 nm": 36, "633 nm": 53, "650 nm": 57}, "permittivity_at_633_nm": {"ε1": -3.8, "ε2": 5.3}, "dip_in_reflectance": {"wavelength_nm": 400, "reflectance_percent": 29}, "interband_ε2": {"0.5 eV": 65, "0.75 eV": 39, "1 eV": 19, "1.25 eV": 12, "1.5 eV": 6.2, "2 eV": 5.1, "3 eV": 6.3, "5 eV": 8.2}, "plasmonic_quality_−ε1/ε2_at_633_nm": 0.71, "colour_CIELAB": {"L*": 68, "a*": 9, "b*": 12, "C*": 15}, "sunlight_absorbed_by_an_opaque_piece_percent": 37, "daylight_through_a_10_nm_film_percent": 56, "width_of_hyperbolic_range_eV": 0.0, "absorption_of_a_small_sphere_in_water_um2_per_um3": {"400 to 700 nm": 31, "700 to 1350 nm": 6.0}, "mean_interband_ε2_from_800_to_2500_nm": 25}, "ground_state": {"method": "r²SCAN", "program": "dft", "energy_above_hull_meV_per_atom": 52, "magnetic_order": "none"}, "notes_on_the_results": {"notes": ["The free electrons' plasma energy is 5.18 eV (5.4 across c and 4.6 along c). The plasmon is given for light polarised across c, where the crystal conducts best. That polarisation's ε₁ first rises through zero at 2.37 eV, but with an ε₂ of 5.9 that is too damped to count as a plasmon. The lowest zero that is sharp, or has little loss, is the plasmon at 11.32 eV.", "Up to 8 eV, the mean ε₂ of the transitions between bands has a local peak of 8.9 at 4.5 eV. For light polarised across c, the ε₂ of the transitions between bands is already over 1 at 0.3 eV, the lowest energy that is looked at, so no onset is given. A clear window, in which it stays under 1 just above the plasmon, is looked for only where the plasmon lies under 5 eV.", "At 633 nm, depending on the polarisation, it reflects 52% across c and 54% along c, a contrast of 2 points.", "Between 0.5 and 5 eV, a small sphere of it in water absorbs with its most prominent peak at 1.97 eV, where its cross-section for each volume is 40 μm² per μm³ and ε is −3.7 + 4.9i. By 5 eV that cross-section has risen further, to 50. The sphere's plasmon needs ε₁ near −3.5 and a small ε₂.", "From 5.24 eV to 5.45 eV, ε₁ is negative for one polarisation and positive for another. But to count as hyperbolic it has to be larger in size than ε₂ in both, and no such range is 0.05 eV wide. Within that stretch it comes nearest at 5.32 eV, where ε is 0.80 + 7.8i across c and −0.20 + 7.9i along c."]}, "run_times": {"this_property": ["r²SCAN single point with independent-particle optics (10 atoms, 288 k-points, 172 bands, k·p interpolation between the k-points): 3.0 min on 4 vCPUs (Intel Xeon)."]}}